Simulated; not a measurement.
{"formula": "H4N2SO2", "space_group": "Fdd2", "property": "effective masses", "method": {"name": "r²SCAN+rVV10 without spin–orbit coupling or phonons, as the bare bands' conductivity masses, averaged over each edge's carriers at 300 K", "program": "The DFT code and BoltzTraP2 26.3.1"}, "notes": ["A carrier's mass is the harmonic mean over directions.", "The distance to the next band is the least at one k-point, among the states within 0.1 eV of the edge.", "Coordinates of k are in the reciprocal axes of the conventional cell.", "The remaining notes are on the crystal's structure and ground state.", "In a crystal of molecules, the gap in r²SCAN+rVV10 was typically 35 to 45% narrower than by G₀W₀ in our tests."], "caution": "Some of these results are doubtful; see the notes after them.", "values": {"electron_mass_mₑ": 0.53, "electron_masses_by_direction_mₑ": {"along a": 0.51, "along c": 0.54, "along b": 0.55}, "electron_density_of_states_mass_mₑ": 0.53, "effective_density_of_conduction_states_at_300_K_per_cm3": 9.6e+18, "conduction_bottom_at": "Γ", "distance_to_the_next_conduction_band_eV": 1.36, "hole_mass_mₑ": 4.5, "hole_masses_by_direction_mₑ": {"along b": 2.3, "along a": 7.0, "along c": 12}, "hole_density_of_states_mass_mₑ": 9.1, "effective_density_of_valence_states_at_300_K_per_cm3": 6.9e+20, "valence_top_at": "near k = (0, 0, 0.18)", "distance_to_the_next_valence_band_eV": 0.2}, "structure": {"cell": {"a": 8.96, "b": 16.631, "c": 4.422}, "sites": [["O", "16b", 0.1238, 0.0335, 0], ["N", "16b", 0.0648, 0.4269, 0.8725], ["H", "16b", 0.0201, 0.1058, 0.4678], ["H", "16b", 0.1095, 0.1968, 0.778], ["S", "8a", 0, 0, 0.1648]], "relaxed_in": "r²SCAN+rVV10", "starting_structure": "a calculated one from the Materials Project"}, "ground_state": {"method": "r²SCAN+rVV10", "program": "dft", "energy_above_hull_meV_per_atom": 144, "magnetic_order": "none"}, "notes_on_the_results": {"notes": ["The valence band comes within 0.02 eV of its top at Γ too."], "on_the_method": {"known_error": "We have no test on crystals of molecules or on bands as narrow as its holes', whose masses depend strongly on the functional, and whose real carriers often hop as small polarons."}}, "run_times": {"this_property": ["r²SCAN+rVV10 single point with band energies, 5 runs (18 atoms, 75 k-points): from 8 s (bands at 72 k-points) to 18 s (bands at 194 k-points) on 16 vCPUs (Intel Xeon), summing to 70 s.", "BoltzTraP2, band interpolation and Boltzmann transport (18 atoms, 3 bands, 520 irreducible k-points): 6 s on 4 vCPUs (AMD EPYC).", "Together these used 19 vCPU-minutes."]}}